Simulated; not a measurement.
{"formula": "Y2O2S", "space_group": "P-3m1", "property": "point defect", "of": {"defect": "O on S's site"}, "method": {"name": "DD-RSH-CAM supercell at one k-point, with the atoms held where r²SCAN left them after a search in PBEsol, and corrected for its size", "program": "VASP 6.6.1, with our DFT code for the band gap and the permittivities, and pydefect 0.10.1 for the correction"}, "notes": ["Charges from +2 to −2 were calculated, in a supercell of 60 atoms whose images lie 10.1 Å apart. There, at one mean-value k-point, away from Γ, VASP relaxed 18 defect structures with PBEsol, and then, with r²SCAN, the best at each charge that the defect held. A relaxation stops, often at its first step in the second functional, once it is predicted to gain under 4 meV more in the first or 8 meV in the second, and that gain is counted. One that runs out of steps may have up to 50 meV left. The size correction (after Kumagai and Oba) uses a static permittivity of 13.1 to 13.6 by axis.", "An electron that might trap itself beside it wasn't sought. Only the nearest neighbours are listed, so longer bonds may be left out.", "The remaining notes are on the crystal's structure and ground state.", "The gap in r²SCAN is typically 20 to 30% too narrow, by our tests."], "caution": "Some of these results are doubtful; see the notes after them.", "values": {"host_band_gap_eV": 4.88, "stable_charges": [1, 0, -1, -2], "transition_levels": [{"charges": "+1/0", "above_valence_band_eV": 0.29, "below_conduction_band_eV": 4.59}, {"charges": "0/-1", "above_valence_band_eV": 4.54, "below_conduction_band_eV": 0.35}, {"charges": "-1/-2", "above_valence_band_eV": 4.64, "below_conduction_band_eV": 0.24}]}, "structure": {"cell": {"a": 3.792, "c": 6.6}, "sites": [["Y", "2d", "1/3", "2/3", 0.2831], ["O", "2d", "1/3", "2/3", 0.6292], ["S", "1a", 0, 0, 0]], "relaxed_in": "r²SCAN", "starting_structure": "a calculated one from the Materials Project"}, "ground_state": {"method": "r²SCAN", "program": "our DFT code", "energy_above_hull_meV_per_atom": 0, "magnetic_order": "none"}, "notes_on_the_results": {"notes": ["VASP then ran DD-RSH-CAM on five of the defect's structures and on the perfect cell, with the atoms held. Those are the states that were stable in r²SCAN or might become so, and the hybrid hasn't tested any other charge. The valence-band top is the perfect cell's highest level, moved by r²SCAN's step from its k-point to the true top, and the gap of 4.9 eV is DD-RSH-CAM's by our DFT code. DD-RSH-CAM's share of exact exchange falls from 100% at short range to 21% at long range, which is the inverse of the crystal's electronic permittivity, and is half way between at 0.3 Å.", "As the Fermi level rises through the gap, the defect's charge goes from +1 to 0, then −1, then −2. (+1/0) lies 0.29 eV above the valence-band top and 4.59 eV below the conduction-band bottom. (0/−1) lies 4.54 eV above the valence-band top and 0.35 eV below the conduction-band bottom. (−1/−2) lies 4.64 eV above the valence-band top and 0.24 eV below the conduction-band bottom.", "Counting from the valence-band top, the study from r²SCAN's energies, in HSE06's gap of 4.1 eV, has (+1/0) at 0.02 eV; (0/−1) at 4.10 eV. That puts (+1/0) 4.12 eV and (0/−1) 0.04 eV below HSE06's conduction-band bottom. That study's energy at a charge of +1 isn't plain r²SCAN's, whose self-interaction tends to spread a carrier. The trapped hole's energy is taken from its orbital, as calculated in the same structure without that carrier.", "At a charge of 0, it has 3 Y at 2.31 Å and 3 O at 2.85 Å, where S had 6 Y at 2.88 Å and 6 O at 3.28 Å (of which 3 Y are now 3.44 Å away and 3 O are now 3.76 Å away), and lies 0.7 Å off the site. At a charge of −1, with one unpaired electron and 75% of the atoms' spin on three Y, it has 3 Y at 2.24 Å and 3 O at 2.79 Å, where S had 6 Y at 2.88 Å and 6 O at 3.28 Å (of which 3 Y are now 3.51 Å away and 3 O are now 4.05 Å away), and lies 0.9 Å off the site. At a charge of +1, with one unpaired electron and 84% of the atoms' spin on one O, it has 3 Y at 2.44 to 2.78 Å and 3 O at 2.68 to 3.02 Å, where S had 6 Y at 2.88 Å and 6 O at 3.28 Å (of which 3 Y are now 3.10 to 3.44 Å away and 3 O are now 3.55 to 3.74 Å away), and lies 0.6 Å off the site. At a charge of −2, it has 3 Y at 2.30 to 2.34 Å and 3 O at 2.82 to 2.87 Å, where S had 6 Y at 2.88 Å and 6 O at 3.28 Å (of which 3 Y are now 3.41 to 3.56 Å away and 3 O are now 3.67 to 3.79 Å away), and lies 0.7 Å off the site.", "That near the conduction-band bottom, and at so high a charge, (−1/−2) may not lie in the gap at all, given the error of the correction for the cell's size.", "The charge −1 is stable by only 0.05 eV, which is within this method's error, so it may not be stable at all. In our tests on nine oxides of Zn, Cd or main-group metals, DD-RSH-CAM's gap was always wider than the measured one, by 0.7 eV on average. So this gap may be too wide, and levels may lie nearer one edge or both than is given."], "on_the_method": {"known_error": "This sort of defect wasn't checked systematically, but donors' levels deeper than 0.1 eV were 0.4 eV from measured ones on average, and anion vacancies' 0.2 eV."}}, "run_times": {"this_property": ["Our DFT code, r²SCAN DFPT permittivity and Born charges with their ground state (5 atoms, 144 k-points, further k-points of its own for the field's response): 10 s on 4 vCPUs (AMD EPYC).", "Our DFT code, RPA@r²SCAN dielectric matrix at one q-point with its ground state (5 atoms, 9 k-points, 738 empty bands, 150 eV screening cutoff): 6 s on 4 vCPUs (AMD EPYC).", "Our DFT code, DD-RSH-CAM single point (5 atoms, 75 k-points): 9 s on 16 vCPUs (AMD EPYC).", "Our DFT code, DD-RSH-CAM's screened stand-in single point with band energies (5 atoms, 75 k-points, bands at 3 k-points): 13 s on 16 vCPUs (AMD EPYC).", "Our DFT code, r²SCAN single point (5 atoms, 144 k-points): 5 s on 4 vCPUs (Intel Xeon).", "Our DFT code, HSE06 single point with band energies (5 atoms, 75 k-points, bands at 3 k-points): 10 s on 16 vCPUs (AMD EPYC).", "Our DFT code, r²SCAN single point with band energies (5 atoms, 288 k-points, bands at 4 k-points): 6 s on 4 vCPUs (AMD EPYC).", "Our DFT code, r²SCAN DFPT Γ-point phonons, permittivity and Born charges with their ground state (5 atoms, 144 k-points, further k-points of its own for the field's response): 19 s on 4 vCPUs (AMD EPYC).", "pydefect, finite-size charge corrections, 29 runs: 2 to 7 s each on 4 vCPUs (Intel Xeon), summing to 79 s.", "Its runs, timed or not, include those on the perfect crystal, and the semilocal search for the defect's structures."]}}